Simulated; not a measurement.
{"formula": "YRh", "space_group": "Pm-3m", "property": "Bader charges", "method": {"name": "r²SCAN, with Bader's analysis of the density", "program": "our DFT code", "known_error": "In our tests on over 100 crystals, our DFT code's and VASP's mean charges of an element differed by 0.01 e in the median, and by about 0.3 e at most, in perchlorates, where our DFT code's match a calculation with all the electrons."}, "notes": ["A Bader charge is not an oxidation state: in a salt it's usually smaller, and in an alloy it also counts how the atoms share the space.", "Our own script averages the atoms' charges, and gives any maximum of the density on a bond between two like atoms of a non-metal or metalloid to those atoms.", "Electrons between the atoms, as in an electride, count as an atom's unless the density has a maximum there."], "structure": {"cell": {"a": 3.416}, "sites": [["Y", "1a", 0, 0, 0], ["Rh", "1b", 0.5, 0.5, 0.5]], "relaxed_in": "r²SCAN", "starting_structure": "a measured one from the Crystallography Open Database"}, "values": {"mean_charges_e": {"Y": 1.61, "Rh": -1.61}, "mean_basin_volumes_Å3": {"Y": 14.5, "Rh": 25.4}}, "ground_state": {"method": "r²SCAN", "program": "our DFT code", "energy_above_hull_meV_per_atom": 0, "magnetic_order": "none"}, "run_times": {"this_property": ["Our DFT code, r²SCAN single point with Bader charges (2 atoms, 5,324 k-points): 6 s on 4 vCPUs (Intel Xeon)."]}}